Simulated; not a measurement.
{"formula": "TiSn7O16", "space_group": "Immm", "property": "vacancy", "of": {"defect": "O vacancy", "site": ["O", "4e", 0.2988, 0, 0], "charge": 0}, "method": {"name": "r²SCAN supercell, relaxed in a fixed cell", "program": "dft", "known_error": "In 25 pure metals the vacancy's energy was 0.3 eV from the measured one on average and up to 1.1 eV off, and O's in twelve oxides 0.8 eV and up to 1.9; no alloy or metallic compound was checked, and of magnetic compounds only two oxides, whose O vacancies were 0.3 and 0.9 eV too high."}, "notes": ["It is in a supercell of 120 atoms that repeats every 12.4 Å.", "In the compound the chemical potential of O is at most its element's, and wherever it is lower, the vacancy costs less by as much.", "Only the neutral defect was calculated, though in a crystal with a gap a charged one may cost less.", "An element's sites are numbered in the order in which the structure lists them.", "The values leave out spin–orbit coupling.", "The remaining notes are on the crystal's structure and ground state.", "The gap in r²SCAN is typically 20 to 30% too narrow, by our tests."], "values": {"formation_energy_with_its_atom_put_in_its_element_eV": 4.38, "the_same_with_no_atom_moved_eV": 5.01, "element_as": "O₂ molecules", "change_of_net_moment_muB": 0.0}, "structure": {"cell": {"a": 6.7, "b": 6.708, "c": 12.692}, "sites": [["Ti", "2a", 0, 0, 0], ["Sn", "2c", 0.5, 0.5, 0], ["Sn", "4i", 0, 0, 0.2474], ["Sn", "4j", 0.5, 0, 0.1236], ["Sn", "4j", 0.5, 0, 0.3757], ["O", "4e", 0.2988, 0, 0], ["O", "4f", 0.1955, 0.5, 0], ["O", "8l", 0, 0.1904, 0.1189], ["O", "8l", 0, 0.1944, 0.374], ["O", "8m", 0.3058, 0, 0.2499]], "relaxed_in": "r²SCAN", "starting_structure": "an ordered model of a disordered alloy, made by putting other elements into a structure from the Materials Project or the Crystallography Open Database and relaxing it with the learned potential PET-OMat"}, "ground_state": {"method": "r²SCAN", "program": "dft", "energy_above_hull_meV_per_atom": 15, "magnetic_order": "none"}, "notes_on_the_results": {"notes": ["Of the sites that DFT relaxed, the cheapest is O1.", "Relaxing moves the nearest atoms: 1 Ti by 0.26 Å outwards; 2 Sn by 0.12 Å inwards on average.", "The crystal's gap in r²SCAN is 2.33 eV, and the vacancy leaves 2.0 electrons in it, about 1.2 eV above the valence band.", "A learned potential (PET-OMat) gave DFT its first guesses, and found no other low minimum by pushing the atoms around this vacancy. Also relaxed: O2, 0.09 eV higher (its largest move is Sn's 0.09 Å and its highest filled level lies about 1.0 eV above the valence band); O3, 0.17 eV higher (its largest move is Sn's 0.28 Å, its shortest new contact is Sn–Sn at 3.23 Å and its highest filled level lies about 1.0 eV above the valence band); O5, 0.20 eV higher (its largest move is Sn's 0.09 Å and its highest filled level lies about 1.0 eV above the valence band); O4, 0.21 eV higher."]}, "run_times": {"this_property": ["The learned potential PET-OMat, relaxations of a supercell with a vacancy (119 atoms, 5 defect positions): 1.9 min on 16 vCPUs (AMD EPYC).", "r²SCAN relaxation in a fixed cell, 6 runs (4 k-points): from 51 s (120 atoms, 5 steps) to 99 s (119 atoms, 7 steps) on 16 vCPUs (AMD EPYC), summing to 6.8 min.", "r²SCAN single point, 17 runs (119 atoms): from 20 s (4 k-points) to 66 s (16 k-points) on 16 vCPUs (AMD EPYC), summing to 12 min.", "r²SCAN single point, 2 runs (24 atoms): 9 s (20 k-points) and 18 s (80 k-points) on 4 vCPUs (AMD EPYC).", "Together these used 5.7 vCPU-hours.", "Its runs, timed or not, include those on the perfect crystal, but not any shared ones behind its element's energy."]}}